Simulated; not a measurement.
{"formula": "MoRh4Zn3", "space_group": "P4/mmm", "property": "plasma frequency and Fermi velocity", "method": {"name": "r²SCAN", "program": "The DFT code and BoltzTraP2 26.3.1", "known_error": "In our tests on 28 metals, its plasma frequencies missed the measured ones by 13% in the median and were mostly too high, most of all in the magnets Fe and FeSn, at 1.7 and 2.6 times the measured."}, "notes": ["BoltzTraP2 interpolated the bands from 432 irreducible k-points. The sums over the Fermi surface are at 300 K, without spin–orbit coupling. The plasma frequency is Drude's, unscreened. All electrons are taken to have one mean free path λ, which isn't calculated. Correlations that make electrons heavier are left out."], "values": {"plasma_frequency_eV": 3.08, "rms_fermi_velocity_1e5_m_per_s": 3.81, "resistivity_times_mean_free_path_1e-16_ohm_m2": 20.8, "lowest_plasma_frequency_eV": 2.74, "highest_plasma_frequency_eV": 3.67, "resistivity_times_mean_free_path_along_best_axis_1e-16_ohm_m2": 16.1, "resistivity_times_mean_free_path_along_worst_axis_1e-16_ohm_m2": 24.5}, "structure": {"cell": {"a": 4.206, "c": 6.19}, "sites": [["Mo", "1a", 0, 0, 0], ["Rh", "4i", 0, 0.5, 0.2507], ["Zn", "1b", 0, 0, 0.5], ["Zn", "1c", 0.5, 0.5, 0], ["Zn", "1d", 0.5, 0.5, 0.5]], "relaxed_in": "r²SCAN", "starting_structure": "a calculated one from the Alexandria database"}, "ground_state": {"method": "r²SCAN", "program": "dft", "energy_above_hull_meV_per_atom": 16, "magnetic_order": "none"}, "notes_on_the_results": {"notes": ["The plasma frequency is 2.74 eV in the ab plane and 3.67 along c, with a root mean square of 3.08. On their own k-mesh, these sums have 0.34 states per eV and atom at the Fermi level.", "The resistivity times λ is 24.5 × 10⁻¹⁶ Ω m² in the ab plane and 16.1 along c, with a harmonic mean of 20.8."]}, "run_times": {"this_property": ["r²SCAN single point with band energies, 2 runs (8 atoms, 392 k-points): 13 s (bands at 75 k-points) and 15 s (bands at 180 k-points) on 4 vCPUs (AMD EPYC).", "r²SCAN single point with band energies, 3 runs (8 atoms, 392 k-points): from 9 s (bands at 432 k-points) to 12 s (bands at 320 k-points) on 16 vCPUs (AMD EPYC), summing to 32 s.", "BoltzTraP2, band interpolation and Boltzmann transport, 3 runs (8 atoms, 8 bands): from 6 s (180 irreducible k-points) to 8 s (432 irreducible k-points) on 4 vCPUs (AMD EPYC), summing to 21 s.", "Together these used 12 vCPU-minutes."]}}